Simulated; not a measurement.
{"formula": "Li6FeO4", "space_group": "P4_2/nmc", "property": "electric field gradients and quadrupole couplings", "method": {"name": "r²SCAN+U (U = 2.5 eV on Fe)", "program": "dft", "known_error": "In our tests on 74 crystals, none a known magnet or with a U, 83 quadrupole couplings lay typically 10% from the measured ones, but small ones can be far off, and in four salts with nearly degenerate d orbitals Fe's Mössbauer splittings were mostly 1.6 to 3 times too large."}, "notes": ["The gradients are for atoms at rest. Vzz is the tensor's principal value of largest size. A coupling is the size of eQVzz/h, for the isotope's tabulated quadrupole moment Q (Stone, IAEA, INDC(NDS)-0833, 2021). A site's number counts its element's sites in the structure's order.", "The gradients are those of the magnetic state, whose order, uneven filling of the orbitals or slight distortion can give a site a gradient or an asymmetry that the structure's symmetry forbids. Where it makes a site's atoms differ, the largest is given. An NQR line leaves out the hyperfine field of that order, which would split it.", "The remaining notes are on the crystal's structure and ground state.", "In our tests on oxides, the gap in r²SCAN with a U missed measured ones by 0.5 eV on average, and was about as often too wide as too narrow.", "r²SCAN+U can choose the wrong magnetic order, or give one to a crystal that really has none."], "caution": "Some of these results are doubtful; see the notes after them.", "structure": {"origin_choice": 2, "cell": {"a": 6.584, "c": 4.585}, "sites": [["Li", "4d", 0.25, 0.25, 0.2003], ["Li", "8f", 0.5353, 0.4647, 0.25], ["Fe", "2a", 0.75, 0.25, 0.75], ["O", "8g", 0.25, 0.0173, 0.4605]], "relaxed_in": "r²SCAN+U (U = 2.5 eV on Fe)", "starting_structure": "a calculated one from the Materials Project"}, "values": {"sites": {"Li1": {"Vzz_1e21_V_per_m2": 0.018, "asymmetry": 0.52, "Vzz_axis": "at right angles to c", "isotope": "7Li", "quadrupole_coupling_size_MHz": 0.017, "highest_NQR_line_MHz": 0.009}, "Li2": {"Vzz_1e21_V_per_m2": -0.2, "asymmetry": 0.6, "Vzz_axis": "at 23° to its shortest bond (to O)", "isotope": "7Li", "quadrupole_coupling_size_MHz": 0.198, "highest_NQR_line_MHz": 0.105}, "Fe": {"Vzz_1e21_V_per_m2": -14.0, "asymmetry": 0.8}, "O": {"Vzz_1e21_V_per_m2": -1.66, "asymmetry": 0.9, "isotope": "17O", "quadrupole_coupling_size_MHz": 1.03, "highest_NQR_line_MHz": 0.276}}}, "ground_state": {"method": "r²SCAN+U", "program": "dft", "energy_above_hull_meV_per_atom": 37, "magnetic_order": "ferromagnetic", "kind_of_order_is_decided_in_this_method": false}, "notes_on_the_results": {"notes": ["Where the asymmetry is near 1, Vzz's sign and axis say little.", "The remaining notes are on the crystal's structure and ground state.", "The lowest calculated mixture of competing phases rests on the fitted energy of Fe, with which that metal's compounds are usually off by 0.1 eV for each of its atoms, and seldom by over 0.3. Alloys and other metal-rich compounds of Fe are left out in r²SCAN+U, and one of them might lower the mixture.", "The magnetic order is undecided, since the lowest states are too close to rank with confidence.", "The gap depends on the order: in r²SCAN+U and on the same k-points, another state, with opposed spins and no net moment, has a gap that is 0.26 eV wider.", "The electrons with a U may settle in several states, and this is the lowest that a search found in this cell."]}, "run_times": {"this_property": ["r²SCAN+U single point with electric field gradients (22 atoms, 192 k-points, spin-polarised): 36 s on 16 vCPUs (Intel Xeon)."]}}